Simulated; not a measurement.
{"formula": "SrHgAl2Br8", "space_group": "R-3", "property": "Bader charges", "method": {"name": "r²SCAN+rVV10, with Bader's analysis of the density", "program": "our DFT code", "known_error": "In our tests on over 100 crystals, our DFT code's and VASP's mean charges of an element differed by 0.01 e in the median, and by about 0.3 e at most, in perchlorates, where our DFT code's match a calculation with all the electrons."}, "notes": ["A Bader charge is not an oxidation state: in a salt it's usually smaller, and in an alloy it also counts how the atoms share the space.", "Our own script averages the atoms' charges, and gives any maximum of the density on a bond between two like atoms of a non-metal or metalloid to those atoms.", "The values leave out spin–orbit coupling.", "The remaining notes are on the crystal's structure and ground state.", "The gap of a halide in r²SCAN+rVV10 is typically 25 to 35% too narrow, by our tests."], "caution": "The crystal's structure or ground state is in some doubt; see the notes after the results.", "values": {"mean_charges_e": {"Sr": 1.62, "Hg": 0.0, "Al": 2.36, "Br": -0.79}, "mean_basin_volumes_Å3": {"Sr": 20.1, "Hg": 42.1, "Al": 5.4, "Br": 40.3}}, "structure": {"cell": {"a": 6.864, "c": 29.109}, "sites": [["Sr", "3a", 0, 0, 0], ["Hg", "3b", 0, 0, 0.5], ["Al", "6c", 0, 0, 0.2431], ["Br", "6c", 0, 0, 0.1661], ["Br", "18f", 0.0023, 0.3669, 0.9397]], "relaxed_in": "r²SCAN+rVV10", "starting_structure": "a calculated one from the Alexandria database"}, "ground_state": {"method": "r²SCAN+rVV10", "program": "our DFT code", "energy_above_hull_meV_per_atom": 66, "magnetic_order": "none"}, "notes_on_the_results": {"notes": ["The remaining notes are on the crystal's structure and ground state.", "The crystal's relaxation moved far from the starting structure.", "The crystal's strongest bonds, judged by their lengths, formed layers before its relaxation, and now form a three-dimensional network."]}, "run_times": {"this_property": ["Our DFT code, r²SCAN+rVV10 single point with Bader charges (12 atoms, 108 k-points): 15 s on 16 vCPUs (Intel Xeon)."]}}